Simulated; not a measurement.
{"formula": "Sc3O2F5", "space_group": "Pnma", "property": "band gap", "method": {"name": "HSE06, without phonons or spin–orbit coupling, but for the values that name the coupling", "program": "dft"}, "notes": ["HSE06's band edges were sought on its k-mesh, at points where the ground state's bands lie at or near their edges, and where its own levels pointed to a narrower gap. So a place that symmetry doesn't fix is usually taken from those bands, and is only rough.", "Coordinates of k are in the reciprocal axes of the conventional cell."], "values": {"band_gap_eV": 6.8, "gap_type": "indirect", "valence_top_at": "Γ", "conduction_bottom_at": "near k = (0, 0, 0.4)", "least_direct_gap_eV": 6.86, "least_direct_gap_at": "near k = (0, 0, 0.33)", "band_gap_with_spin_orbit_eV": 6.8}, "structure": {"cell": {"a": 5.263, "b": 16.363, "c": 4.972}, "sites": [["Sc", "4c", 0.2359, 0.25, 0.0466], ["Sc", "8d", 0.1672, 0.097, 0.4578], ["O", "8d", 0.0408, 0.6691, 0.7991], ["F", "4c", 0.0983, 0.25, 0.6537], ["F", "8d", 0.1215, 0.5159, 0.7155], ["F", "8d", 0.1642, 0.6225, 0.3189]], "relaxed_in": "r²SCAN", "starting_structure": "a guess, made by putting other elements into another crystal's structure, and relaxing or resizing it with learned potentials"}, "ground_state": {"method": "r²SCAN", "program": "dft", "energy_above_hull_meV_per_atom": 3, "band_gap_eV": 5.39, "magnetic_order": "none"}, "notes_on_the_results": {"notes": ["Spin–orbit coupling doesn't change the gap in r²SCAN on this structure, and so is taken not to change HSE06's."], "on_the_method": {"known_error": "In our tests on 19 crystals other than halides to which it gave over 6 eV, HSE06 missed the measured gap, mostly an edge of absorption, by 0.65 eV on average, and was usually too narrow."}}, "run_times": {"this_property": ["HSE06 single point with band energies (40 atoms, 12 k-points, bands at 8 k-points): 38 s on 16 vCPUs (AMD EPYC).", "r²SCAN+SOC single point with band energies (40 atoms, 24 k-points, with a search for the band edges over many further k-points): 31 s on 16 vCPUs (AMD EPYC).", "Together these used 18 vCPU-minutes.", "Of these, the runs added for a study of the band edges with spin–orbit coupling (methods run: r²SCAN+SOC) used 8.3 vCPU-minutes.", "A calculation may also rest on runs that weren't added for it."]}}